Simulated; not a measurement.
{"formula": "Rb3Sr2UTe6", "space_group": "C2/m", "property": "refractive index and optical absorption", "method": {"name": "r²SCAN+rVV10 by independent particles, moved to HSE06's gap, without excitons, local fields, phonons or spin–orbit coupling", "program": "dft", "known_error": "We have no test on magnets, and in our tests on 54 other crystals with direct gaps over 1.2 eV, it missed the refractive index measured below the gap by 3% on average."}, "notes": ["Spin–orbit coupling, which is left out, splits a partly filled f shell, and may change the gap and this spectrum markedly.", "The onsets share the error of HSE06's gap. We have no test on such magnets, and in our tests on four magnetic dioxides of actinides HSE06 missed the measured gap by 0.3 eV on average.", "The remaining notes are on the crystal's structure and ground state.", "A partly filled 5f shell has several states in r²SCAN, and a calculation can end in one that is up to 0.1 eV per atom above the lowest, with another gap and another ranking of the magnetic orders.", "The ground state's moments on uranium are the spins alone, without the orbital moments that spin–orbit coupling brings. The real moments on uranium, and their order, may be quite different, or they may vanish.", "With moments on an open 5f shell, the gap in r²SCAN+rVV10 was typically one to two thirds of HSE06's in our tests, both without spin–orbit coupling, which may narrow them.", "r²SCAN+rVV10 can choose the wrong magnetic order, or give one to a crystal that really has none."], "structure": {"cell": {"a": 8.129, "b": 14.054, "c": 8.801, "beta": 107.92}, "sites": [["Rb", "2a", 0, 0, 0], ["Rb", "4g", 0, 0.3245, 0], ["Sr", "4h", 0, 0.1655, 0.5], ["U", "2d", 0, 0.5, 0.5], ["Te", "4i", 0.2668, 0, 0.7098], ["Te", "8j", 0.2214, 0.347, 0.7063]], "relaxed_in": "r²SCAN+rVV10", "starting_structure": "a calculated one from the Alexandria database"}, "values": {"refractive_index_at_long_wavelengths": 2.44, "electronic_permittivity": 5.94, "refractive_index_at_589_nm": 2.41, "refractive_index_at_589_nm_by_polarisation": {"at 33° from a": 2.27, "at 7° from c": 2.36, "at 32° from b": 2.59}, "birefringence_at_long_wavelengths": 0.121, "birefringence_at_589_nm": 0.32, "abbe_number": null, "onset_of_direct_absorption_at_1_per_μm_eV": 1.59, "onset_above_band_gap_eV": 0.07, "onset_of_direct_absorption_at_10_per_μm_eV": 1.76, "direct_absorption_at_589_nm_per_μm": 8.3, "efficiency_of_an_ideal_solar_cell_0.5_μm_thick_by_direct_absorption_percent": 29.2}, "ground_state": {"method": "r²SCAN+rVV10", "program": "dft", "energy_above_hull_meV_per_atom": 0, "magnetic_order": "antiferromagnetic"}, "notes_on_the_results": {"notes": ["Every transition is moved up by 0.48 eV, which makes the least direct gap 1.55 eV, as in HSE06. The band gap in HSE06 is 1.52 eV, and without phonons nothing is absorbed between the two.", "The transition across r²SCAN+rVV10's least direct gap is weak: its Kane energy 2|p|²/m is 0.04 eV, as a mean over polarisations. That is summed over the 2 transitions within about 0.03 eV of the lowest. The first transition at that point whose mean Kane energy is 1 eV or more lies 2.02 eV higher.", "The polarisations' onsets lie close together: their spread, from where one reaches 1 per μm to where all do, is 0.07 eV.", "Up to 9 eV, the mean ε₂, smoothed by 0.1 eV, has peaks of 3.3 at 1.9 eV, 3.7 at 2.9 eV, 6.0 at 4.1 eV and 7.0 at 7.0 eV.", "Light of 589 nm lies above the direct gap, so the index there is the real part of a complex one, which we haven't tested and which can change fast with the wavelength. The mean index doesn't rise from 656 nm to 486, where it is 2.53 and 2.51, so it has no Abbe number.", "Sunlight (AM1.5G) offers 28.3 mA/cm² above the band gap of 1.52 eV, of which a film 500 nm thick on a mirror, with no reflection at its front, absorbs 26.0. With only the radiative loss of a perfect absorber with that gap, a film's efficiency would be 29.2%.", "In a magnet one shift for all transitions is crude, and those within an ion's own shell, which colour many such crystals, are missing. With uranium, spin–orbit coupling could lower the edge by anything from almost nothing to about 1.2 eV, and no value from this spectrum is corrected for that. If p, d or f levels of uranium and Te form a band edge, spin–orbit coupling mixes them, which can brighten a weak or forbidden transition, though not one that parity forbids. r²SCAN+rVV10 misplaces the f levels of uranium, so the transitions from or to them are unreliable."]}, "run_times": {"this_property": ["HSE06 single point with band energies, 2 runs (24 atoms, 6 k-points, bands at 10 k-points, spin-polarised): 13 to 15 min each on 32 vCPUs (AMD EPYC).", "PBEsol+U single point, 2 runs (24 atoms, 4 k-points, spin-polarised): 14 to 32 s each on 4 vCPUs (AMD EPYC).", "PBEsol+U search for the lowest filling of the orbitals (24 atoms, 4 k-points, spin-polarised, light settings): 94 s on 4 vCPUs (AMD EPYC).", "r²SCAN+rVV10 single point with independent-particle optics, 2 runs (24 atoms, 48 k-points, spin-polarised): 3.9 min (1 k-point for the optics, 86 empty bands) and 78 min (203 empty bands, k·p interpolation between the k-points) on 16 vCPUs.", "Together these used 37 vCPU-hours."]}}